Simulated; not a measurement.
{"molecule": "Si(OMe)", "what": "The cross section and rate for the ionisation of methoxosilicon by electrons, with its polarisability, in the gas", "formula": "CH3OSi", "ligands": {"OMe": "methoxo"}, "about": "Each species is calculated as one molecule in vacuum, in its lowest form found. Molecules are chosen to fill series, and some have never been made.", "series": ["The ions of M(OMe), in the gas", "The ions of SiX, in the gas", "The ions of SiHₙ(OMe), in the gas", "The ions of SiMeₙ(OMe), in the gas", "The ions of SiFₙ(OMe), in the gas", "The ions of SiClₙ(OMe), in the gas", "The ions of Si(NMe2)ₙ(OMe), in the gas", "The ions of Si(OH)ₙ(OMe), in the gas", "The ions of Si(OMe)ₙ, in the gas"], "method": {"structure": "The lowest form found of the neutral, a doublet, from starts that the learned potential OrbMol-v2 proposed. It was relaxed in ωB97X-D3(BJ), in PySCF.", "cross_section": "The binary-encounter-Bethe (BEB) model of Kim and Rudd (Phys. Rev. A 50, 3954), a formula with no fitted constant, on the binding and kinetic energies of Hartree–Fock orbitals from PySCF 2.15.1. Those are in def2-TZVP. The level with the largest share (96%) of the orbital that ωB97X-D3(BJ)'s ion lacks is moved to ωB97M-V's vertical ionisation energy, as is any that lies above that, and the others keep Hartree–Fock's energies, which are often too deep. The rates depend strongly on those levels, so they're rougher than the peak. It's the total over all the ions that a collision gives, but leaves out excitation followed by autoionisation. Orbitals of like energies are listed together. Atoms beyond Ne have that basis uncontracted, and SBKJC core potentials, after Huo and Kim (Chem. Phys. Lett. 319, 576). Ionisation from those cores is left out.", "on_G₀W₀'s_levels": "The same sum, on ωB97X-D3(BJ)'s orbitals in that basis, with their binding energies from PySCF's G₀W₀ (density-fitted, by analytic continuation), and with no level moved. Each estimates a band of the photoelectron spectrum, without spin–orbit coupling, though beyond about 20 eV a real band often breaks up into satellites. Levels that DFT puts deeper than 40 eV only keep DFT's energies, and are marked so. A level's make-up is Löwdin's, in the free atoms' orbitals. Each spin has levels of its own, which only roughly stand for the ion's multiplets.", "dipole_and_polarisability": "ωB97M-V without its VV10 term, in PySCF, with all electrons in x2c-TZVPPall and diffuse functions. The polarisability is the electronic part alone, from the dipole in small static fields."}, "checks_against_measurements": ["On 13 measured peak cross sections of main-group molecules (etchants, CO2 and halides of Si, Ga, Ge and Sn), BEB on Hartree–Fock's levels is off by a mean of 1.54 Å² (20.6%), and it misses the limits that were set beforehand (20% in values, 50% in their differences, and 85% of those with the right sign). Its mean signed error is -9.8%, and its largest is 3.71 Å². Its differences between related molecules are 38% off, and 10 of the 11 that are clearly not zero have the right sign. On those 13, BEB on G₀W₀'s levels is off by 22.7%, and misses the limits too. On 7 more (alcohols, oxides of nitrogen and C2H2), which are too few to judge, the two are off by 12.5% and 20.6%, or 16.1% and 19.5% with a rough value for SiMe4.", "The rates, and the cross sections away from the peak, aren't checked.", "On 240 measured photoelectron bands up to 20 eV, of 50 small closed-shell molecules with no metal (matched in order), G₀W₀ is off by a mean of 0.24 eV (1.6%) and at most 1.0 eV, which passes the limit of 3% that was set beforehand. On 58 measured first bands of closed shells, many with heavy atoms, G₀W₀ is off by a mean of 0.15 eV (1.3%) and at most 0.5 eV, which passes the limit of 3% that was set beforehand. Radicals' aren't checked.", "On 16 measured polarisabilities (of hydrides, halides, three metallocenes and OsO4), ωB97M-V is off by a mean of 0.31 Å³ (3.6%), which passes the limit of 6% that was set beforehand, as do its trends. It had no case like this one, so this counts as unchecked."], "vertical_ionisation_energy_eV": {"ωB97M-V": 6.53, "PBE0-D3(BJ)": 6.86, "r²SCAN-D4": 6.9, "B2GP-PLYP-D3(BJ)": 6.66, "CCSD(T)": 6.71}, "Hartree–Fock_orbitals_[binding_eV,kinetic_eV,electrons]": [[7.1, 15.1, 1, "moved to the ionisation energy"], [10.8, 18.5, 1], [12.2, 27.5, 1], [12.9, 47.9, 2], [13.7, 44.4, 1], [14.1, 37.4, 1], [17.2, 40.2, 2], [17.3, 34.7, 2], [18.9, 42.1, 1], [19.3, 39.5, 1], [25.6, 41.2, 2], [37.0, 69.5, 2], [307.1, 436.0, 2], [559.7, 794.4, 2]], "BEB_cross_section_Å²": {"8 eV": 0.426, "10 eV": 0.949, "12 eV": 1.44, "15 eV": 2.37, "20 eV": 3.94, "30 eV": 6.17, "50 eV": 7.79, "70 eV": 8.01, "100 eV": 7.64, "200 eV": 5.93, "500 eV": 3.44, "1000 eV": 2.07}, "its_peak": {"eV": 66, "Å²": 8.01}, "BEB_rate_coefficient_for_Maxwellian_electrons_m³_per_s": {"kT = 2 eV": {"value": 1.1e-15, "with_the_methods'_highest_and_lowest_ionisation_energies": [8.2e-16, 1.1e-15]}, "kT = 3 eV": {"value": 4.6e-15, "with_the_methods'_highest_and_lowest_ionisation_energies": [3.8e-15, 4.6e-15]}, "kT = 5 eV": {"value": 1.8e-14, "with_the_methods'_highest_and_lowest_ionisation_energies": [1.7e-14, 1.8e-14]}, "kT = 10 eV": {"value": 7e-14, "with_the_methods'_highest_and_lowest_ionisation_energies": [6.6e-14, 7e-14]}}, "on_G₀W₀'s_levels": {"G₀W₀_levels_[binding_eV,kinetic_eV,electrons,make-up]": [[6.9, 16.1, 1, "92% Si 3p"], [10.8, 27.9, 1, "48% Si 3s, 25% O 2p"], [11.6, 36.5, 1, "39% O 2p, 32% Si 3s"], [11.9, 49.4, 2, "61% O 2p"], [12.7, 40.8, 1, "39% O 2p, 20% Si 3s"], [13.2, 33.6, 1, "33% Si 3s, 25% O 2p"], [16.0, 38.1, 2, "40% C 2p, 33% O 2p"], [16.1, 33.6, 2, "46% C 2p, 27% O 2p"], [17.6, 40.3, 2, "44% O 2p, 22% C 2p"], [23.0, 42.9, 2, "38% C 2s, 29% H 1s"], [31.5, 69.7, 2, "67% O 2s"], [281.1, 435.6, 2, "99% C 1s", "DFT's"], [523.4, 793.8, 2, "100% O 1s", "DFT's"]], "BEB_cross_section_Å²": {"8 eV": 0.285, "10 eV": 0.754, "12 eV": 1.22, "15 eV": 2.26, "20 eV": 4.03, "30 eV": 6.46, "50 eV": 8.25, "70 eV": 8.51, "100 eV": 8.13, "200 eV": 6.32, "500 eV": 3.67, "1000 eV": 2.21}, "its_peak": {"eV": 68, "Å²": 8.51}, "BEB_rate_coefficient_for_Maxwellian_electrons_m³_per_s": {"kT = 2 eV": 8.4e-16, "kT = 3 eV": 4e-15, "kT = 5 eV": 1.8e-14, "kT = 10 eV": 7.1e-14}, "agreement": "Its first level, at 6.85 eV, is 5% above ωB97M-V's vertical ionisation energy. Its peak is 6% above that on Hartree–Fock's levels, and its rate at kT = 3 eV is 12% below theirs."}, "in_ωB97M-V": {"dipole_moment_D": 1.53, "mean_polarisability_Å³": 8.43}, "atoms_in_ωB97X-D3(BJ)_Å": "Si 0.000 0.000 0.000; C 1.314 1.316 2.042; O 0.160 1.041 1.255; H 1.084 1.106 3.088; H 1.568 2.373 1.937; H 2.163 0.703 1.724", "run_times": ["ωB97X-D3(BJ) relaxations of a neutral species, with its vibrations, and its single points in four functionals and with spin–orbit coupling, and its ions at that structure, its Hartree–Fock orbitals and its dipole in small fields, in PySCF (6 atoms): 272 s on 4 vCPUs (AMD EPYC).", "ωB97X-D3(BJ) single points of a neutral and its cation, with the neutral's Hartree–Fock orbitals and G0W0 levels, in PySCF (6 atoms): 16 s on 4 vCPUs (AMD EPYC)."]}